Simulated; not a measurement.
{"material": "amorphous Hf₅₅Al₄₅ oxide", "family": "amorphous high-κ oxides", "design": {"base": "Hf", "second": "Al", "second_percent": 45, "third": null, "third_percent": 0, "fourth": null, "fourth_percent": 0, "nitrogen": 0}, "nominal_atomic_percent": {"Al": 16.22, "Hf": 19.82, "O": 63.96}, "method": "The learned potential PET-MAD-S 1.6 cooled 6 melts of about 99 atoms (starting temperature 3800 to 4300 K) at 84 to 95 K/ps, with its pressure corrected to DFT's, to 45% of their starting temperature, and then to 300 K in a few ps. r²SCAN+rVV10 then relaxed each glass's atoms and volume at 0 K. Springs kept the hot anions from pairing. So fast a quench leaves more disorder than a real glass has, and the composition may really crystallise or unmix. VASP then calculated the cells in r²SCAN+rVV10 at one k-point, without spin. A cell counts as relaxed if no force is over 0.15 eV/Å. A learned potential proposes how the ions follow a strain or a field, and directions in which it slides are pinned. That can leave one cell's modulus a fifth too high. The moduli are Voigt's averages, an upper bound. Neighbours are counted within 1.32 times the cation's usual distance to its three nearest anions, and their means are over the cations. The mean bond length averages each kind of bond's median. The formation energy is from the elements' crystals and molecules, whose runs had their own cutoff and k-meshes, with no correction. The electrons' responses are plain r²SCAN's. The spectrum is of independent electrons on a finer mesh, with the empty bands raised by HSE06's shift. Tauc's line is fitted where α is 30,000 to 200,000 per cm, and no gap is given where it ends well below the cells' lowest transitions. The index is at 633 nm, from ε∞ in a finite field, with that spectrum's dispersion.", "check_against_measurements": {"summary": "Against measurements on dense films and bulk glasses of oxides and oxynitrides, this method's mean error, and its root-mean-square error in a change, were: density 1% low and 5% (45 cases); Young's modulus 18% low and 21% (29 cases); index 1% high and 3% (34 cases); dielectric constant κ 3% low and 37% (76 cases); Tauc gap 13% low and 23% (31 cases, and 1 with no value). Over amorphous materials of all sorts, they were 1% high and 2% for 50 bond lengths, and 1% high and 13% for 53 coordination numbers. No formation energy or thermal conductivity was compared.", "properties": {"density": {"bar": "met", "least_change_taken_as_resolved": "12%"}, "Young's modulus": {"bar": "missed, with an error in a change of 21% (23% among films), against a bar of 11% and 64% for predicting no change", "least_change_taken_as_resolved": "26%"}, "refractive index": {"bar": "missed, with an error in a change of 4.1% among films, against a bar of 3.5% and 19% for predicting no change", "least_change_taken_as_resolved": "7%"}, "dielectric constant κ": {"bar": "missed, with an error in a change of 37% (45% among films), against a bar of 15% and 90% for predicting no change", "least_change_taken_as_resolved": "57%"}, "Tauc gap": {"bar": "missed, with an error in a change of 23%, against a bar of 9% and 39% for predicting no change", "least_change_taken_as_resolved": "26%"}, "mean bond length": {"bar": "missed, with an error in a change of 2.7% among films, against a bar of 2% and 22% for predicting no change", "least_change_taken_as_resolved": "4%"}, "mean coordination number": {"bar": "missed, with an error in a change of 13% (15% among films), against a bar of 10% and 69% for predicting no change", "least_change_taken_as_resolved": "17%"}}}, "density_g_per_cm3": {"mean": 7.236, "standard_error": 0.092, "cells": 6}, "youngs_modulus_gpa": {"mean": 162.66, "standard_error": 8.398, "cells": 6}, "refractive_index": {"mean": 1.95, "standard_error": 0.013, "cells": 4}, "static_dielectric_constant": {"mean": 15.172, "standard_error": 0.666, "cells": 4}, "tauc_gap_ev": {"mean": 5.676, "standard_error": 0.06, "cells": 4}, "mean_coordination": {"mean": 5.65, "standard_error": 0.073, "cells": 6}, "mean_bond_length_angstrom": {"mean": 1.997, "standard_error": 0.004, "cells": 6}, "formation_energy_ev_per_atom": {"mean": -3.515, "standard_error": 0.007, "cells": 6}, "reuss_lower_bound_on_youngs_modulus_gpa": 149.34, "neighbours": {"Al": {"O": {"number": 4.656, "median_distance_angstrom": 1.813}}, "Hf": {"O": {"number": 6.458, "median_distance_angstrom": 2.106}}, "O": {"Al": {"number": 1.176, "median_distance_angstrom": 1.813}, "Hf": {"number": 2.005, "median_distance_angstrom": 2.106}}}, "spectrum": {"note": "Near and below the gap it includes the defect states that so fast a quench leaves.", "photon_energy_ev": [4.7, 5.2, 5.7, 6.2, 6.7, 7.2, 7.7, 8.2, 8.7], "epsilon_2": [0.0, 0.0, 0.046, 0.306, 1.024, 2.072, 3.127, 3.788, 4.11]}, "notes_on_the_results": {"remarks": ["HSE06's highest filled and lowest empty levels at Γ, which may be a defect's, lie 5.41, 5.35, 5.36, 5.70 eV apart in the cells. It puts the six levels on each side of the gap 1.14 eV further apart, on average, than r²SCAN does.", "Tauc's line is fitted to the cells' mean r²SCAN spectrum of independent electrons, raised by that much, where α is 30,000 to 200,000 cm⁻¹. α first reaches 10,000 cm⁻¹ at 5.80 eV and 100,000 cm⁻¹ at 6.55 eV.", "The cells' own indices are 1.980, 1.946, 1.916, 1.958, and those cells' mean density is 7.260 g/cm³."]}, "run_times": ["melt and quench on the learned potential PET-MAD-S 1.6, 4 runs (97 to 100 atoms): 4,028 to 4,944 s each on 4 vCPUs (AMD EPYC, Intel Xeon).", "r²SCAN+rVV10 relaxation in VASP, 6 runs (97 to 100 atoms): 232 to 399 s each on 16 vCPUs (AMD EPYC, Intel Xeon).", "r²SCAN response to a field in VASP, 4 runs (97 to 100 atoms): 766 to 1,595 s each on 16 vCPUs (AMD EPYC, Intel Xeon).", "r²SCAN+rVV10 force constants in VASP, 4 runs (97 to 100 atoms): 550 to 874 s each on 16 vCPUs (AMD EPYC, Intel Xeon).", "r²SCAN+rVV10 elastic constants in VASP, 6 runs (97 to 100 atoms): 650 to 1,843 s each on 16 vCPUs (AMD EPYC, Intel Xeon).", "HSE06 levels in VASP, 4 runs (97 to 100 atoms): 132 to 432 s each on 16 vCPUs (AMD EPYC, Intel Xeon).", "r²SCAN optical spectrum in VASP, 4 runs (97 to 100 atoms): 400 to 809 s each on 16 vCPUs (AMD EPYC, Intel Xeon).", "melt and quench on the learned potential PET-MAD-S 1.6 (with VASP's single points, to correct its pressure), 2 runs (97 to 100 atoms): 3,298 to 6,639 s each on 4 vCPUs (AMD EPYC, Intel Xeon)."]}